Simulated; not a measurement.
{"formula": "MoSe2", "space_group": "P6_3/mmc", "property": "the electronic and static permittivities, Born charges and optical vibrations at Γ", "method": {"name": "the dielectric response, starting from the crystal as relaxed in r²SCANh", "program": "our DFT code", "run_in": "r²SCANh", "by_quantity": ["birefringence: r²SCANh, of the electrons alone, at long wavelengths; in size", "refractive index: r²SCANh, of the electrons alone, at long wavelengths"], "in_general": "Perturbation theory gives the electronic permittivity and, except in most magnets, the Born charges. Where it can't take the ground state's functional, another stands in. Harmonic vibrations give the ions' part. Against measurements, r²SCAN's electronic permittivity was typically 5% off (HSE06's 2%), at worst 31% high or 66% low, and the top frequency 3%. Across 120 crystals, r²SCAN's static permittivity was typically 4% off below 20, and 21% above. Our DFT code gives the electrons' response and force constants. A repeat uses VASP. Our own scripts take slopes where runs give only forces or Berry phases, impose symmetry and sum rules, find the modes, and apply Gonze and Lee's formulas.", "caveats": ["Our DFT code calculated the response to a field and the vibrations at Γ by perturbation theory in r²SCANh, for the relaxed crystal. The field's k-mesh was a little too coarse. So the response is corrected by two thirds of the change that r²SCAN shows from that mesh to a converged one, since HSE06's electronic permittivity changed by about that share in our tests."]}, "caution": "Some of these results are doubtful; see the notes after them.", "structure": {"cell": {"a": 3.305, "c": 13.652}, "sites": [["Mo", "2c", "1/3", "2/3", 0.25], ["Se", "4f", "1/3", "2/3", 0.6292]], "relaxed_in": "r²SCANh", "starting_structure": "a calculated one from the Materials Project"}, "values": {"electronic_permittivity": 11.64, "static_permittivity": 11.9, "refractive_index": 3.412, "birefringence": 1.543, "lowest_optical_vibration_at_Γ_in_cm⁻¹": 17, "highest_vibration_at_Γ_without_the_longitudinal_shift_in_cm⁻¹": 362, "highest_vibration_at_Γ_with_the_longitudinal_shift_in_cm⁻¹": 362}, "notes_on_the_results": {"notes": ["Our DFT code calculated the response to a field and the vibrations at Γ by perturbation theory in r²SCANh, for the relaxed crystal. The field's k-mesh was a little too coarse. So the response is corrected by two thirds of the change that r²SCAN shows from that mesh to a converged one, since HSE06's electronic permittivity changed by about that share in our tests. Uncorrected, its mean is 11.35.", "Electronic permittivity ε∞, with the ions held: 14.81 in the plane of a and b and 5.31 along c, with a mean of 11.64. Well below the gap and above the vibrations, the mean gives a refractive index of 3.412, and the birefringence is 1.543, with the lower index for a field along c.", "Born charges in e, as means over directions: Mo −1.32 (principal values −1.68, −1.68 and −0.59), Se +0.66 (principal values +0.30, +0.84 and +0.84).", "Static permittivity, with the ions free and the cell held: 15.2 in the plane of a and b and 5.35 along c, with a mean of 11.9. Of the 0.29 that the ions add to the mean, 0.28 comes from the vibration at 292 cm⁻¹ (kinetic energy 62% Mo and 38% Se). The polar vibrations' mean frequency, weighted by what each adds and taken over inverse squares, is 294 cm⁻¹.", "Optical vibrations at Γ, without the longitudinal shift, in cm⁻¹: 17 (×2), 27, 171 (×2), 172 (×2), 248, 250, 292 (×2), 292* (×2), 361*, 362. Those marked * are infrared-active. The lowest one's kinetic energy is 62% Se and 38% Mo, and the highest one's 62% Mo and 38% Se. With the field that a long polar wave brings, the highest frequency in any direction is 362 cm⁻¹.", "The lowest frequency is too near zero to tell whether the crystal would distort, since for such a vibration a real one under 20 cm⁻¹ can't be told from an imaginary one."], "on_the_method": {"caveats": ["The lowest frequency is too near zero to tell whether the crystal would distort, since for such a vibration a real one under 20 cm⁻¹ can't be told from an imaginary one."]}}, "run_times": {"this_calculation": ["Our DFT code, r²SCANh DFPT Γ-point phonons with their ground state (6 atoms, 128 k-points): 2.7 min on 32 vCPUs (AMD EPYC).", "Our DFT code, r²SCANh single point (6 atoms, 54 k-points): 25 s on 16 vCPUs (Intel Xeon).", "Our DFT code, r²SCANh DFPT permittivity and Born charges with their ground state (6 atoms, 54 k-points): 3.7 min on 16 vCPUs (Intel Xeon).", "Our DFT code, r²SCAN DFPT permittivity and Born charges with their ground state, 2 runs (6 atoms): 77 s (54 k-points) and 2.4 min (128 k-points, 128-point k-mesh for the field's response in a reduced basis) on 4 vCPUs (Intel Xeon).", "Together these used 2.8 vCPU-hours."]}}